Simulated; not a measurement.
{"formula": "NbTe2", "space_group": "P-3m1", "property": "altermagnetism and spin splitting", "method": {"name": "r²SCAN+rVV10", "program": "dft", "known_error": "Its classing of a given order agreed with a second analysis for all 137 antiferromagnets in our tests, so it is as sure as the calculated order and structure."}, "notes": ["The values leave out spin–orbit coupling.", "The remaining notes are on the crystal's structure and ground state.", "A real form can lie above another if it is made at high pressure or temperature. DFT can also misrank two forms, as r²SCAN puts rutile above anatase, and hcp Co above bcc."], "caution": "The crystal's structure or ground state is in some doubt; see the notes after the results.", "structure": {"cell": {"a": 3.696, "c": 6.896}, "sites": [["Nb", "1a", 0, 0, 0], ["Te", "2d", "1/3", "2/3", 0.263]], "relaxed_in": "r²SCAN+rVV10", "starting_structure": "a calculated one from the Materials Project"}, "values": {"is_altermagnet": false, "largest_spin_moment_within_a_sphere_μB": 0.21}, "ground_state": {"method": "r²SCAN+rVV10", "program": "dft", "energy_above_hull_meV_per_atom": 33, "magnetic_order": "antiferromagnetic", "kind_of_order_is_decided_in_this_method": false}, "notes_on_the_results": {"notes": ["In the calculated order, spins are parallel out to 6.40 Å, and opposed in all of the Nb–Nb pairs at 6.90 Å and in none at 7.39 Å. The real crystal's pattern can be another.", "It isn't an altermagnet, since a translation takes one spin's atoms to the other's, which makes the two spins' bands the same at every k-point. None of the orders that were searched is one.", "The remaining notes are on the crystal's structure and ground state.", "The crystal lies 33 meV per atom above another structure of this formula, a measured one (COD 2310357) in space group C2/m.", "The magnetic order is undecided, since the lowest states are too close to rank with confidence. Only some starts reach its moments, and DFT often gives such a metal moments that the real one lacks, so this one's may not be real."]}}